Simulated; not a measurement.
{"formula": "AlVO3", "space_group": "P2_1/m", "property": "electronic permittivity and Born charges", "method": {"name": "HSE06 perturbation theory, with the ions held, on the structure from r²SCAN+U (U = 1 eV on V), in its magnetic order and averaged over that order's domains", "program": "dft", "known_error": "In our tests of HSE06 on 15 magnetic insulators, beside four in which it gave no value or didn't finish, the electronic permittivity was typically 6% from the measured one, and no crystal's mean error was much over 10%, except in two compounds of Eu, whose values were 20 and 51% too high."}, "notes": ["The indices and the reflectance, at normal incidence, hold well below the gap and above the vibrations, and the polarisability is by Clausius and Mossotti's relation. A single permittivity is a mean over directions, and the single index and the reflectance follow from the mean electronic permittivity. The principal indices are listed lowest first, and the birefringence is their spread.", "Tensors have x along a and y in the plane of a and b, and a Born tensor is that of the atom at its site's listed position, with a row for each direction of the field. An element's sites are numbered in the structure's order.", "The structure's stability wasn't tested in HSE06.", "The remaining notes are on the crystal's structure and ground state.", "In our tests on oxides, the gap in r²SCAN with a U missed measured ones by 0.5 eV on average, and was about as often too wide as too narrow.", "r²SCAN+U can choose the wrong magnetic order, or give one to a crystal that really has none."], "values": {"electronic_permittivity": 3.59, "refractive_index": 1.89, "principal_refractive_indices": [1.77, 1.945, 1.961], "birefringence": 0.191, "reflectance_below_the_gap": 0.095, "electronic_polarisability_Å3_per_formula_unit": 5.97, "electronic_permittivity_tensor": [[3.78, 0, 0.06], [0, 3.85, 0], [0.06, 0, 3.14]], "born_charges_e": [{"site": "Al", "mean": 2.83, "tensor": [[2.5, 0, 0.29], [0, 2.6, 0], [0.4, 0, 3.39]]}, {"site": "V", "mean": 3.04, "tensor": [[3.61, 0, 0.06], [0, 3.64, 0], [0.03, 0, 1.85]]}, {"site": "O1", "mean": -1.97, "tensor": [[-2.32, 0, -0.21], [0, -2.14, 0], [-0.22, 0, -1.47]]}, {"site": "O2", "mean": -1.89, "tensor": [[-1.45, 0, -0.27], [0, -2.09, 0], [-0.43, 0, -2.13]]}, {"site": "O3", "mean": -2.01, "tensor": [[-2.35, 0, 0.14], [0, -2.02, 0], [0.22, 0, -1.65]]}]}, "structure": {"cell": {"a": 5.028, "b": 3.107, "c": 7.105, "beta": 103.34}, "sites": [["Al", "2e", 0.1394, 0.25, 0.153], ["V", "2e", 0.2806, 0.25, 0.5867], ["O", "2e", 0.4559, 0.25, 0.3548], ["O", "2e", 0.8037, 0.25, 0.9485], ["O", "2e", 0.9592, 0.25, 0.3497]], "relaxed_in": "r²SCAN+U (U = 1 eV on V)", "starting_structure": "a calculated one from the Alexandria database"}, "ground_state": {"method": "r²SCAN+U", "program": "dft", "energy_above_hull_meV_per_atom": 94, "magnetic_order": "antiferromagnetic"}, "notes_on_the_results": {"notes": ["The remaining notes are on the crystal's structure and ground state.", "Another structure of this formula, one from the Materials Project in space group R-3, lies 71 meV per atom below the crystal."]}, "run_times": {"this_property": ["HSE06 single point (20 atoms, 24 k-points, spin-polarised): 5.3 min on 16 vCPUs (AMD EPYC).", "HSE06 DFPT permittivity and Born charges with their ground state (20 atoms, 24 k-points, further k-points of its own for the field's response, spin-polarised): 3.0 min on 32 vCPUs (AMD EPYC).", "Together these used 3.0 vCPU-hours."]}}